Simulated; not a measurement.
{"formula": "ScPd6In5", "space_group": "Cmmm", "property": "plasma frequency and Fermi velocity", "method": {"name": "r²SCAN", "program": "The DFT code and BoltzTraP2 26.3.1", "known_error": "In our tests on 28 metals, its plasma frequencies missed the measured ones by 13% in the median and were mostly too high, most of all in the magnets Fe and FeSn, at 1.7 and 2.6 times the measured."}, "notes": ["BoltzTraP2 interpolated the bands from 1134 irreducible k-points. The sums over the Fermi surface are at 300 K, without spin–orbit coupling. The plasma frequency is Drude's, unscreened. All electrons are taken to have one mean free path λ, which isn't calculated. Correlations that make electrons heavier are left out."], "values": {"plasma_frequency_eV": 5.28, "rms_fermi_velocity_1e5_m_per_s": 7.57, "resistivity_times_mean_free_path_1e-16_ohm_m2": 13.8, "lowest_plasma_frequency_eV": 4.83, "highest_plasma_frequency_eV": 6.01, "resistivity_times_mean_free_path_along_best_axis_1e-16_ohm_m2": 11.2, "resistivity_times_mean_free_path_along_worst_axis_1e-16_ohm_m2": 15.6}, "structure": {"cell": {"a": 4.622, "b": 13.805, "c": 6.56}, "sites": [["Sc", "2a", 0, 0, 0], ["Pd", "4l", 0, 0.5, 0.2492], ["Pd", "8n", 0, 0.1669, 0.2492], ["In", "2d", 0, 0, 0.5], ["In", "4i", 0, 0.3355, 0], ["In", "4j", 0, 0.3351, 0.5]], "relaxed_in": "r²SCAN", "starting_structure": "a calculated one from the Alexandria database"}, "ground_state": {"method": "r²SCAN", "program": "dft", "energy_above_hull_meV_per_atom": 4, "magnetic_order": "none"}, "notes_on_the_results": {"notes": ["The plasma frequency is 6.01 eV along a, 4.92 along c and 4.83 along b, with a root mean square of 5.28. On their own k-mesh, these sums have 0.32 states per eV and atom at the Fermi level.", "The resistivity times λ is 11.2 × 10⁻¹⁶ Ω m² along a, 15.4 along c and 15.6 along b, with a harmonic mean of 13.8."]}, "run_times": {"this_property": ["r²SCAN single point with band energies, 8 runs (12 atoms, 192 k-points): from 11 s (bands at 72 k-points) to 25 s (bands at 567 k-points) on 16 vCPUs (AMD EPYC), summing to 2.6 min.", "BoltzTraP2, band interpolation and Boltzmann transport, 4 runs (12 atoms, 7 bands): from 8 s (430 irreducible k-points) to 13 s (1,134 irreducible k-points) on 4 vCPUs (AMD EPYC), summing to 40 s.", "Together these used 45 vCPU-minutes."]}}